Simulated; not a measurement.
{"formula": "K3Ca2PuO6", "space_group": "C2/m", "property": "relaxed structure and formation energy", "method": {"name": "r²SCAN+U (U = 1 eV on Pu)", "program": "dft", "known_error": "On 18 oxides and halides of Np and Pu in our tests, each left out of the fit of its elements' energies, it missed measured formation enthalpies by 0.04 eV per atom on average, but, partly against estimated enthalpies, it put some halides 0.05 to 0.27 too low."}, "notes": ["A learned potential took the relaxation's first steps, and DFT finished it. No distortion of lower symmetry was looked for, except any that an order of spins or orbitals brings, so the crystal may be unstable against one.", "The values with spin–orbit coupling rest on a further run, with no atom moved and the spins started along c. All the others leave it out.", "The hull is built from a list of measured and predicted phases of these elements, in the same method. Most of those were relaxed by a learned potential and then loosely by DFT, which in a few left the potential's cell as it was.", "The energies of the metals with a U, and of O₂, F₂ and Cl₂, each have a shift that is fitted to measured formation enthalpies.", "The density takes Pu's mass number as 244.", "A label such as K1 counts that element's sites, in the structure's order.", "The formation energy is relative to bcc K, fcc Ca, Pu's fitted energy and O₂'s fitted energy.", "Our list of phases has no other structure of this formula, so none was compared.", "The moments on plutonium are the spins alone, without the orbital moment, which opposes the spin and is usually as large or larger. The real moments on plutonium, and their order, may be quite different, or they may vanish.", "Plutonium has no stable isotope, so this crystal is radioactive.", "The formation energy isn't corrected for spin–orbit coupling.", "In our tests on NpO₂ and PuO₂, the gap in r²SCAN+U was 0.9 to 1.4 eV too narrow (against the measured gaps in McCleskey et al., J. Appl. Phys. 113, 013515, 2013).", "r²SCAN+U can choose the wrong magnetic order, or give one to a crystal that really has none."], "caution": "Some of these results are doubtful; see the notes after them.", "values": {"formation_energy_eV_per_atom": -2.7, "energy_above_hull_meV_per_atom": 0, "band_gap_eV": 1.98, "gap_is_direct": false, "least_direct_gap_eV": 1.99, "density_g_per_cm3": 4.65, "volume_Å3_per_atom": 15.99, "magnetic_order": "ferromagnetic", "kind_of_order_is_decided_in_this_method": false, "net_moment_μB_per_formula_unit": 3.0, "band_gap_with_spin_orbit_eV": 1.97, "dimensions_of_bonding": 3, "is_polar": false, "nearest_neighbours_Å": {"Pu–O": 2.17, "Ca–O": 2.39, "K–O": 2.71}, "neighbours": {"K1": "6 O (4 at 2.71 and 2 at 2.89 Å) [KO₆ octahedron, angles 72 to 108°]", "K2": "6 O (2 at 2.72, 2 at 2.75 and 2 at 2.85 Å) [KO₆ octahedron, angles 71 to 105°]", "Ca": "6 O at 2.39 Å [CaO₆ octahedron, angles 77 to 98°]", "Pu": "6 O at 2.17 Å [PuO₆ octahedron, angles 86 to 94°]", "O1": "1 Pu at 2.17 Å, 2 Ca at 2.39 Å and 3 K (2 at 2.75 and 1 at 2.89 Å)", "O2": "1 Pu at 2.17 Å, 2 Ca at 2.39 Å and 3 K (1 at 2.71, 1 at 2.72 and 1 at 2.85 Å)"}, "shortest_distances_of_other_pairs_Å": {"K–K": 3.4, "Ca–Ca": 3.46, "Ca–Pu": 3.46, "K–Ca": 3.64, "K–Pu": 3.67}, "lowest_mixture_of_other_formulas": [{"formula": "K3PuO4", "space_group": "Cmmm", "share_of_atoms": 0.667, "formation_energy_eV_per_atom": -2.356, "structure_is_from": "OQMD"}, {"formula": "CaO", "space_group": "Fm-3m", "share_of_atoms": 0.333, "formation_energy_eV_per_atom": -3.293, "structure_is_from": "the Materials Project"}], "energy_above_that_mixture_meV_per_atom": -32}, "structure": {"cell": {"a": 6, "b": 10.387, "c": 6.475, "beta": 108.01}, "sites": [["K", "2a", 0, 0, 0], ["K", "4g", 0, 0.3276, 0], ["Ca", "4h", 0, 0.1665, 0.5], ["Pu", "2d", 0, 0.5, 0.5], ["O", "4i", 0.2589, 0, 0.6897], ["O", "8j", 0.2159, 0.3473, 0.6891]], "relaxed_in": "r²SCAN+U (U = 1 eV on Pu)", "before_relaxation": {"source": "a calculated one from the Alexandria database", "space_group": "C2/m", "cell": {"a": 6.052, "b": 10.48, "c": 6.537, "beta": 108.02}, "sites": [["K", "2a", 0, 0, 0], ["K", "4g", 0, 0.3294, 0], ["Ca", "4h", 0, 0.1666, 0.5], ["Pu", "2d", 0, 0.5, 0.5], ["O", "4i", 0.2601, 0, 0.6879], ["O", "8j", 0.2149, 0.348, 0.6883]]}}, "notes_on_the_results": {"notes": ["Another state ties with parallel spins, which are shown by convention.", "The lowest orders that were compared lie within 1 meV per magnetic atom of each other, so in this method the crystal would order only below about 10 K, if at all, unless other pairs of spins couple more strongly.", "Through its 6 O, Ca shares edges with 3 Ca and 3 Pu. Through its 6 O, Pu shares edges with 6 Ca. That count leaves out K.", "The relaxed crystal is itself among the listed phases, one from Alexandria.", "The magnetic order is undecided, since the lowest states are too close to rank with confidence.", "The gap depends on the order: in r²SCAN+U and on the same k-points, another state, with opposed spins and no net moment, has a gap that is 0.06 eV wider.", "Occupations of the f shells' natural orbitals, out of 1 for each spin, with U = 1 eV on Pu: Pu, majority 0.99 × 3, 0.32, 0.31 × 2, 0.00 and minority 0.22, 0.19 × 2, 0.08, 0.07 × 2, 0.00. These 5f orbitals are found without spin–orbit coupling, which would mix them, so the real states are combinations of them.", "The electrons with a U may settle in several states, and this is the lowest that a search found in this cell.", "The band gap is indirect, from a point near k = (0.62, 0, −0.54) to the zone-boundary point k = (0, 1, 0.5). Both edges of the gap belong to the majority spin. The least direct gap within one spin lies at the zone-boundary point k = (0.5, 0.5, −0.5). Here k is in the reciprocal axes of the conventional cell."]}, "run_times": {"relaxation_and_ground_state": ["The learned potential PET-OMat, first guess at the structure, which DFT may not use (12 atoms): 5 s on 4 vCPUs (AMD EPYC).", "r²SCAN+U single point, 13 runs: from 21 s (12 atoms, 36 k-points, spin-polarised, light settings) to 69 s (24 atoms, 21 k-points, spin-polarised, light settings) on 4 vCPUs (Intel Xeon), summing to 7.7 min.", "r²SCAN+U single point, 6 runs (spin-polarised): from 13 s (12 atoms, 240 k-points) to 41 s (12 atoms, 48 k-points) on 16 vCPUs, summing to 2.7 min.", "r²SCAN+U search for the lowest filling of the orbitals, 2 runs (12 atoms, 18 k-points, spin-polarised, light settings): 14 s to 1.8 min each on 4 vCPUs (Intel Xeon).", "r²SCAN+U relaxation (12 atoms, 48 k-points, spin-polarised, 6 steps): 54 s on 16 vCPUs (Intel Xeon).", "r²SCAN+U single point with band energies, 2 runs (12 atoms, 240 k-points, spin-polarised): 33 s (bands at 30 k-points) and 57 s (bands at 85 k-points) on 16 vCPUs (Intel Xeon).", "r²SCAN+U single point with band energies (12 atoms, 32 k-points, bands at 14 k-points, spin-polarised): 58 s on 4 vCPUs (Intel Xeon).", "r²SCAN+U+SOC single point with band energies (12 atoms, 32 k-points, bands at 14 k-points): 58 s on 16 vCPUs (Intel Xeon).", "Together these used 2.3 vCPU-hours."]}}